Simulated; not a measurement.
{"formula": "PdVF6", "space_group": "P-1", "property": "Bader charges", "method": {"name": "r²SCAN+U (U = 1 eV on V), with Bader's analysis of the density", "program": "our DFT code", "known_error": "In our tests on over 100 crystals, our DFT code's and VASP's mean charges of an element differed by 0.01 e in the median, and by about 0.3 e at most, in perchlorates, where our DFT code's match a calculation with all the electrons."}, "notes": ["A Bader charge is not an oxidation state: in a salt it's usually smaller, and in an alloy it also counts how the atoms share the space.", "Our own script averages the atoms' charges, and gives any maximum of the density on a bond between two like atoms of a non-metal or metalloid to those atoms.", "The remaining notes are on the crystal's structure and ground state.", "r²SCAN+U can choose the wrong magnetic order, or give one to a crystal that really has none.", "With a U, an order of the d orbitals can distort a crystal far more than it really does."], "caution": "The crystal's structure or ground state is in some doubt; see the notes after the results.", "values": {"mean_charges_e": {"Pd": 1.42, "V": 2.45, "F": -0.64}, "mean_basin_volumes_Å3": {"Pd": 14.6, "V": 6.5, "F": 13.7}}, "structure": {"cell": {"a": 5.038, "b": 5.049, "c": 5.471, "alpha": 90.14, "beta": 116.81, "gamma": 119.74}, "sites": [["Pd", "1a", 0, 0, 0], ["V", "1g", 0, 0.5, 0.5], ["F", "2i", 0.1359, 0.7163, 0.26], ["F", "2i", 0.1438, 0.8756, 0.722], ["F", "2i", 0.4507, 0.5904, 0.7324]], "relaxed_in": "r²SCAN+U (U = 1 eV on V)", "starting_structure": "a calculated one from the Open Quantum Materials Database"}, "ground_state": {"method": "r²SCAN+U", "program": "our DFT code", "energy_above_hull_meV_per_atom": 0, "magnetic_order": "antiferromagnetic"}, "notes_on_the_results": {"notes": ["The remaining notes are on the crystal's structure and ground state.", "The crystal's relaxation began in space group R-3 with 8 atoms in the primitive cell, and didn't keep that symmetry.", "Against the structure on which the magnetic orders were first compared, the lowest one's relaxation strains the crystal by up to 1.7% and shifts atoms by up to 0.08 Å.", "The crystal has moments on Pd, which has no U, and in our tests on such compounds the gap in r²SCAN+U was typically a third of HSE06's."]}, "run_times": {"this_property": ["Our DFT code, r²SCAN+U single point with Bader charges (16 atoms, 192 k-points, spin-polarised): 54 s on 16 vCPUs (AMD EPYC)."]}}